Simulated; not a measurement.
{"formula": "YMgRh4Sb2", "space_group": "R-3m", "property": "electric field gradients and quadrupole couplings", "method": {"name": "r²SCAN", "program": "dft", "known_error": "In our tests on 74 crystals, 83 quadrupole couplings of various elements lay typically 10% from the measured ones, and within 25% four times in five, though small ones can be far off."}, "notes": ["The gradients are for atoms at rest. Vzz is the tensor's principal value of largest size. A coupling is the size of eQVzz/h, for the isotope's tabulated quadrupole moment Q (Stone, IAEA, INDC(NDS)-0833, 2021). A site's number counts its element's sites in the structure's order.", "Spin–orbit coupling is left out, which can move the gradients at and beside Sb. In our tests it moved some heavy elements' by next to nothing, and Bi's in Bi₂Se₃ by over half."], "caution": "Some of these results are doubtful; see the notes after them.", "values": {"sites": {"Y": {"Vzz_1e21_V_per_m2": -3.18, "asymmetry": 0.0}, "Mg": {"Vzz_1e21_V_per_m2": -0.92, "asymmetry": 0.0, "isotope": "25Mg", "quadrupole_coupling_size_MHz": 4.4, "highest_NQR_line_MHz": 1.32}, "Rh1": {"Vzz_1e21_V_per_m2": 1.58, "asymmetry": 0.0}, "Rh2": {"Vzz_1e21_V_per_m2": 1.69, "asymmetry": 0.0}, "Sb": {"Vzz_1e21_V_per_m2": 12.6, "asymmetry": 0.0, "Vzz_axis": "along c (towards a neighbouring Rh)", "isotope": "121Sb", "quadrupole_coupling_size_MHz": 165, "highest_NQR_line_MHz": 49.6}}}, "structure": {"cell": {"a": 4.442, "c": 24.512}, "sites": [["Y", "3a", 0, 0, 0], ["Mg", "3b", 0, 0, 0.5], ["Rh", "6c", 0, 0, 0.1312], ["Rh", "6c", 0, 0, 0.3983], ["Sb", "6c", 0, 0, 0.245]], "relaxed_in": "r²SCAN", "starting_structure": "a calculated one from the Alexandria database"}, "ground_state": {"method": "r²SCAN", "program": "dft", "energy_above_hull_meV_per_atom": 77, "magnetic_order": "none"}, "notes_on_the_results": {"notes": ["By Löwdin's projections, Sb's p orbital along the axis of Vzz holds 1.14 electrons, and the two across it 1.17 each on average. These counts move charge from anions to cations, so they compare only between sites with like neighbours, and to about 0.03 electron. In our tests an imbalance of under 0.2 electron followed the gradient poorly.", "At Y, Mg, Rh1 and Rh2, a coarser mesh of k-points may change the gradient by up to a quarter, or by 0.04 × 10²¹ V/m² where it is small."]}, "run_times": {"this_property": ["r²SCAN single point with electric field gradients (8 atoms, 3,200 k-points): 14 s on 16 vCPUs (AMD EPYC).", "r²SCAN single point with electric field gradients (8 atoms, 1,372 k-points): 26 s on 4 vCPUs (AMD EPYC).", "r²SCAN single point (8 atoms, 722 k-points): 33 s on 4 vCPUs (Intel Xeon).", "Together these used 7.7 vCPU-minutes."]}}